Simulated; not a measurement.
{"formula": "CaCuSn", "space_group": "Pnma", "property": "plasma frequency and Fermi velocity", "method": {"name": "r²SCAN", "program": "The DFT code and BoltzTraP2 26.3.1", "known_error": "In our tests on 28 metals, its plasma frequencies missed the measured ones by 13% in the median and were mostly too high, most of all in the magnets Fe and FeSn, at 1.7 and 2.6 times the measured."}, "notes": ["BoltzTraP2 interpolated the bands from 2394 irreducible k-points. The sums over the Fermi surface are at 300 K, without spin–orbit coupling. The plasma frequency is Drude's, unscreened. All electrons are taken to have one mean free path λ, which isn't calculated. Correlations that make electrons heavier are left out."], "values": {"plasma_frequency_eV": 3.84, "rms_fermi_velocity_1e5_m_per_s": 5.31, "resistivity_times_mean_free_path_1e-16_ohm_m2": 18.9, "lowest_plasma_frequency_eV": 3.11, "highest_plasma_frequency_eV": 4.7, "resistivity_times_mean_free_path_along_best_axis_1e-16_ohm_m2": 12.7, "resistivity_times_mean_free_path_along_worst_axis_1e-16_ohm_m2": 26.1}, "structure": {"cell": {"a": 7.376, "b": 4.555, "c": 7.861}, "sites": [["Ca", "4c", 0.0075, 0.25, 0.2028], ["Cu", "4c", 0.3098, 0.25, 0.9155], ["Sn", "4c", 0.1926, 0.25, 0.5878]], "relaxed_in": "r²SCAN", "starting_structure": "a calculated one from the Alexandria database"}, "ground_state": {"method": "r²SCAN", "program": "dft", "energy_above_hull_meV_per_atom": 7, "magnetic_order": "none"}, "notes_on_the_results": {"notes": ["The plasma frequency is 4.70 eV along b, 3.53 along c and 3.11 along a, with a root mean square of 3.84. On their own k-mesh, these sums have 0.44 states per eV and atom at the Fermi level.", "The resistivity times λ is 12.7 × 10⁻¹⁶ Ω m² along b, 23.7 along c and 26.1 along a, with a harmonic mean of 18.9."]}, "run_times": {"this_property": ["r²SCAN single point with band energies, 10 runs (12 atoms, 168 k-points): from 17 s (bands at 63 k-points) to 61 s (bands at 1,197 k-points) on 16 vCPUs (Intel Xeon), summing to 5.4 min.", "BoltzTraP2, band interpolation and Boltzmann transport, 5 runs (12 atoms, 6 bands): from 3 s (63 irreducible k-points) to 32 s (2,394 irreducible k-points) on 4 vCPUs (AMD EPYC), summing to 53 s.", "Together these used 90 vCPU-minutes."]}}